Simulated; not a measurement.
{"formula": "RbTlHg2Se4", "space_group": "I222", "property": "spin–orbit splittings at the band edges", "method": {"name": "r²SCAN with spin–orbit coupling", "program": "dft", "known_error": "In our tests on 11 semiconductors with no atom heavier than tellurium, r²SCAN's split-off energies were typically 5% under the measured ones (in Carrier and Wei, arXiv:cond-mat/0403409), while its gaps are usually too narrow, and its spin splittings have had only one test against measurement (Sakano et al., arXiv:1205.3005)."}, "notes": ["The bands, and so the gap, were made self-consistent with spin–orbit coupling, with no atom moved.", "Coordinates of k are in the reciprocal axes of the conventional cell.", "The remaining notes are on the crystal's structure and ground state.", "The gap in r²SCAN+rVV10 is typically 20 to 30% too narrow, by our tests."], "structure": {"cell": {"a": 6.996, "b": 8.231, "c": 8.766}, "sites": [["Rb", "2a", 0, 0, 0], ["Tl", "2c", 0, 0, 0.5], ["Hg", "4j", 0, 0.5, 0.1822], ["Se", "8k", 0.2231, 0.187, 0.3247]], "relaxed_in": "r²SCAN+rVV10", "starting_structure": "a calculated one from the Alexandria database"}, "values": {"r²SCAN_gap_without_the_coupling_eV": 1.49, "r²SCAN_gap_with_the_coupling_eV": 1.44, "valence_top_at": "near k = (0.49, 0, 0.04)", "conduction_bottom_at": "Γ", "valence_spin_splitting_meV": 15, "conduction_spin_splitting_meV": 0, "conduction_spin_splitting_coefficient_α_eV_Å": 0.16}, "ground_state": {"method": "r²SCAN+rVV10", "program": "dft", "energy_above_hull_meV_per_atom": 10, "magnetic_order": "none"}, "notes_on_the_results": {"notes": ["Without the coupling, neither edge is a threefold level that lies clear of the other bands, so no split-off energy is given.", "Spins at the valence edge: the band's two branches lie 15 meV apart. The edge is a valley away from the k-points at which time reversal makes them meet, so it has no linear coefficient. Of such points the band comes nearest to the edge at the zone-boundary point k = (0.5, 0, 0.5), 57 meV lower, near which its branches part by 2αk, with α of 0.26 eV Å across [0 0 1] and 0.11 along it.", "Spins at the conduction edge: the band's two branches lie within 1 meV of each other. Near Γ they part by 2αk, with a linear coefficient α of 0.16 eV Å along [1 0 0] and next to nothing across it. The spins keep mostly to one axis, along [1 0 0]. Their component along it makes up 100% of their squared length, with each direction of k weighted by its splitting squared. Rashba's pattern makes up 0% of the spins' squared length, with the same weights."]}, "run_times": {"this_property": ["r²SCAN single point, 2 runs (8 atoms): 8 s (45 k-points) and 19 s (144 k-points) on 4 vCPUs (AMD EPYC).", "r²SCAN single point with band energies, 3 runs (8 atoms, 45 k-points): from 12 s (bands at 15 k-points) to 14 s (bands at 52 k-points) on 4 vCPUs (AMD EPYC), summing to 39 s.", "r²SCAN+SOC single point with band energies (8 atoms, 45 k-points, with a search for the band edges over many further k-points): 27 s on 16 vCPUs (AMD EPYC).", "Together these used 12 vCPU-minutes."]}}